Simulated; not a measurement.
{"formula": "AuSbO3", "space_group": "C2/m", "property": "point defect", "of": {"defect": "F on O's site", "site": ["O", "4i", 0.4458, 0, 0.6832]}, "method": {"name": "r²SCAN supercell at one k-point, searched from several starting structures in PBEsol, corrected for its size, and set against HSE06's band edges", "program": "VASP 6.6.1, with our DFT code for the band edges and the permittivity, and pydefect 0.10.1 for the correction", "known_error": "Twenty donors' levels were 0.15 eV from measured ones on average, but the seven deeper than 0.1 eV were 0.4 off and the worst 1.4; formation energies were 0.5 eV off for Schottky and Frenkel pairs, nearly all in halides, and a like calculation of neutral oxygen vacancies was 0.8 eV off; those tests had no host whose gap r²SCAN closes."}, "notes": ["Only the nearest neighbours are listed, so longer bonds may be left out."], "caution": "Some of these results are doubtful; see the notes after them.", "values": {"host_band_gap_eV": 0.52, "stable_charges": [1, 0], "further_charges_may_be_stable": true, "transition_levels": [{"charges": "+1/0", "above_valence_band_eV": null, "below_conduction_band_eV": null}], "formation_energy_with_fermi_level_at_valence_band_top_eV": {"+1": 1.06, "0": null}, "formation_energy_with_fermi_level_in_mid_gap_eV": 1.32, "growth_for_these_energies": {"chemical_potentials_from_elements_at_0_K_eV": {"F": -2.08, "O": -0.24}, "in_equilibrium_with": ["the phases into which the crystal would decompose, in its place", "elemental Au", "solid Au₂O₃ from the Materials Project", "solid Sb₂O₅", "solid SbO₂F from our own calculations"]}}, "structure": {"cell": {"a": 5.394, "b": 9.218, "c": 6.471, "beta": 105.76}, "sites": [["Au", "4g", 0, 0.1813, 0], ["Sb", "4h", 0, 0.34, 0.5], ["O", "4i", 0.4458, 0, 0.6832], ["O", "8j", 0.1294, 0.1893, 0.329]], "relaxed_in": "r²SCAN", "starting_structure": "a calculated one from the Open Quantum Materials Database"}, "ground_state": {"method": "r²SCAN", "program": "our DFT code", "energy_above_hull_meV_per_atom": 40, "magnetic_order": "none"}, "notes_on_the_results": {"notes": ["The perfect crystal gains by a distortion that a defect or a carrier set off in another calculation, so it is probably unstable at 0 K, and these numbers are for the undistorted form.", "Charges from +1 to −1 were calculated, in a supercell of 60 atoms whose images lie 9.5 Å apart. There, at one mean-value k-point, away from Γ, VASP relaxed ten defect structures with PBEsol, and then, with r²SCAN, the best at each charge that the defect held. A relaxation stops, often at its first step in the second functional, once it is predicted to gain under 4 meV more in the first or 8 meV in the second, and that gain is counted. One that runs out of steps may have up to 50 meV left. The size correction (after Kumagai and Oba) uses a static permittivity of 5.7 to 7.8 by axis, from our DFT code's perturbation theory with r²SCAN. That functional gives this crystal next to no gap, so the permittivity is a rough one, from a coarse k-mesh that avoids the points of high symmetry, and with the response to a field in HSE06. Of two sites it is on the one that is lowest at a charge of +1, by 0.91 eV in PBEsol. Its other charges were started only there, and on another site its levels may differ.", "Aligned by the mean electrostatic potential, HSE06's valence-band top lies 0.40 eV below r²SCAN's, and its conduction-band bottom 0.11 eV above r²SCAN's, whose gap is 0.01 eV with the supercell's settings. Since its bands meet or nearly do, r²SCAN's edges needn't be the same states as HSE06's, so whatever rests on them is rough. Spin–orbit coupling is left out, and may narrow that gap by up to a few tenths of an eV. Unless it is said below, a deep level stays put while those edges move, so its depth changes by that edge's shift.", "The level (+1/0) isn't settled: at a charge of 0, not every starting structure settled in the search for a distortion that traps its electron. It isn't known whether the defect can turn negative.", "At a charge of +1, it has 2 Sb at 2.11 Å and 1 O at 2.51 Å, where O had 2 Sb at 1.96 Å and 1 O at 2.59 Å.", "By these energies the crystal can't form from O₂ at 1000 K and 1 bar (−1.10 eV for O), so, of the growths that its competing phases allow, the one that needs the least of that gas is taken, whether or not it is the best. These energies put the crystal 40 meV per atom above its competing phases of other formulas, so it is taken as level with them, which narrows the chemical potentials' range or fixes them.", "These further numbers aren't settled. By r²SCAN's own states, at +1, 0 and −1, (+1/0) lies 0.10 eV inside the conduction band. A carrier in a wide orbital is counted from its band edge there, and moves with it from r²SCAN to HSE06. The energy of so spread an electron depends on the cell. At its one k-point, the perfect crystal's lowest empty level lies 0.55 eV above the conduction-band bottom.", "These numbers aren't settled, and are only for information. With the Fermi level at the valence-band top, the formation energy came out at 1.33 eV or less at a charge of 0. A bound isn't a run's energy, but that of the next charge with a weakly bound carrier added.", "With the Fermi level at the valence-band top, the formation energy is 2.73 eV at a charge of −1. By these runs that charge is never stable, and in a larger cell the defect may not keep it.", "The remaining notes are on the crystal's structure and ground state.", "The ground state's bands, in r²SCAN, touch or overlap only slightly, and that functional can close a real gap."]}, "run_times": {"this_property": ["Our DFT code, r²SCAN single point, 2 runs (10 atoms): 5 s (63 k-points) and 9 s (245 k-points) on 4 vCPUs.", "Our DFT code, r²SCAN single point with band energies, 5 runs (10 atoms): from 8 s (180 k-points, bands at 27 k-points) to 2.7 min (180 k-points, bands at 1,373 k-points) on 4 vCPUs, summing to 3.4 min.", "Our DFT code, HSE06 single point with band energies, 2 runs (10 atoms, 100 k-points): 52 s (bands at 4 k-points) and 2.2 min (bands at 5 k-points) on 16 vCPUs.", "Our DFT code, r²SCAN DFPT permittivity and Born charges with their ground state (10 atoms, 48 k-points): 2.4 min on 4 vCPUs (AMD EPYC 9R45).", "Our DFT code, HSE06 DFPT permittivity and Born charges with their ground state (10 atoms, 48 k-points): 12 min on 16 vCPUs (AMD EPYC).", "Our DFT code, r²SCAN DFPT Γ-point phonons with their ground state (10 atoms, 48 k-points): 20 s on 16 vCPUs (AMD EPYC).", "pydefect, finite-size charge corrections, 10 runs: 2 s each on 4 vCPUs (Intel Xeon), summing to 20 s.", "Its runs, timed or not, include those on the perfect crystal, and any on an element, but not those behind its hull of competing phases."]}}